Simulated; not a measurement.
{"formula": "ScFeGa5", "space_group": "P4/mmm", "property": "magnetic ordering temperature, exchange couplings and magnons", "method": {"name": "r²SCAN linear response, with a classical Monte Carlo", "program": "The DFT code and UppASD 6.0.2"}, "notes": ["The spins are turned slightly, with all the electrons free to relax, and the energy is mapped on E = −Σ J e·e over pairs of unit vectors, so a positive J favours parallel spins.", "The Curie–Weiss temperature is much rougher than an ordering temperature, and can have the wrong sign where couplings compete.", "A coupling's neighbours are the number of such pairs that an atom of its first site has, on average.", "The remaining notes are on the crystal's structure and ground state.", "r²SCAN can give a metal moments that are too large, or that the real one lacks, and can choose the wrong order."], "caution": "Some of these results are doubtful; see the notes after them.", "structure": {"cell": {"a": 4.131, "c": 6.645}, "sites": [["Sc", "1a", 0, 0, 0], ["Fe", "1b", 0, 0, 0.5], ["Ga", "1c", 0.5, 0.5, 0], ["Ga", "4i", 0, 0.5, 0.302]], "relaxed_in": "r²SCAN", "starting_structure": "a calculated one from the Materials Project"}, "values": {"neel_temperature_K": 884, "mean_field_temperature_K": 1080, "curie_weiss_temperature_K": -447, "model_keeps_the_order": true, "magnon_bandwidth_meV": 375, "fastest_magnon_speed_km_per_s": 170, "mean_spins_with_what_they_induce_μB": {"Fe": 1.62}, "chief_couplings": [{"pair": "Fe–Fe", "distance_Å": 4.13, "neighbours": 4, "spins": "opposed", "J_meV": -41.6}, {"pair": "Fe–Fe", "distance_Å": 5.84, "neighbours": 4, "spins": "parallel", "J_meV": 7.0}, {"pair": "Fe–Fe", "distance_Å": 6.64, "neighbours": 2, "spins": "opposed", "J_meV": 2.6}, {"pair": "Fe–Fe", "distance_Å": 7.82, "neighbours": 8, "spins": "parallel", "J_meV": 3.6}, {"pair": "Fe–Fe", "distance_Å": 8.85, "neighbours": 8, "spins": "opposed", "J_meV": -3.4}]}, "ground_state": {"method": "r²SCAN", "program": "dft", "energy_above_hull_meV_per_atom": 0, "magnetic_order": "antiferromagnetic"}, "notes_on_the_results": {"notes": ["In this calculation it is a metal.", "All of one atom's couplings add up to: Fe +279 meV. In such a sum each counts as positive where it favours this order. The model fades them out between 12 and 24 Å, and each sum is of the faded ones, though the chief couplings are given whole. In the model, parallel spins lie 197 meV per spin above this order, with the structure held.", "In the model this order is stable against every small turn, so no spiral, canting or other order lies lower.", "The magnons are from linear spin-wave theory without anisotropy. The higher magnons would be broadened by the electrons' spin flips.", "The response is on a k-mesh of 432 points, with a smearing of 0.1 eV.", "A metal's distant couplings converge slowly. In our test on 142 metals of up to 16 atoms, by the force theorem, a k-mesh 1.5 times as fine, with the couplings faded out by 36 Å, changed the mean-field temperature by a median 1%. It changed those stiffnesses and magnon speeds that we would give as values by a median 3%, and one in ten by over 14%, and it reversed the order's stability against small turns in 9 of the metals."]}, "run_times": {"this_property": ["r²SCAN single point (14 atoms, 75 k-points, spin-polarised, light settings): 14 s on 4 vCPUs (AMD EPYC).", "r²SCAN single point with exchange couplings (14 atoms, 432 k-points, spin-polarised): 9.3 min on 8 vCPUs (Intel Xeon).", "UppASD, classical Heisenberg Monte Carlo temperature scan with the model's ground state and spin waves (2 spins and 506 couplings per cell, supercells of some thousands of spins): 3.8 min on 2 vCPUs (AMD EPYC).", "Together these used 83 vCPU-minutes."]}}